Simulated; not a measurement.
{"formula": "NaGa2PaBr8", "space_group": "P2/m", "property": "refractive index and optical absorption", "method": {"name": "r²SCAN+rVV10 by independent particles, moved to HSE06's gap, without excitons, local fields, phonons or spin–orbit coupling", "program": "dft", "known_error": "In our tests on 54 crystals with direct gaps over 1.2 eV, it missed the refractive index measured below the gap by 3% on average, while Abbe numbers were about a quarter too high, and absorption near the edge was often only half the measured."}, "notes": ["The onsets share the error of HSE06's gap. In our three tests on gaps that end in an empty f level, HSE06 without spin–orbit coupling lay 0 to 1.1 eV above the measured optical gap.", "Coordinates of k are in the reciprocal axes of the conventional cell.", "The remaining notes are on the crystal's structure and ground state.", "Few compounds of Pa have been made, so a missing competing phase is likelier than usual.", "Where empty 5f levels set the gap, that in r²SCAN+rVV10 can be far narrower than a hybrid functional's, and we haven't tested it against measurement.", "With spin–orbit coupling a gap in r²SCAN+rVV10 is usually too narrow, so it needn't be nearer the real one than the gap without."], "caution": "Some of these results are doubtful; see the notes after them.", "structure": {"cell": {"a": 6.723, "b": 8.506, "c": 7.112, "beta": 91.56}, "sites": [["Na", "1a", 0, 0, 0], ["Ga", "2l", 0.5, 0.2267, 0.5], ["Pa", "1b", 0, 0.5, 0], ["Br", "2m", 0.258, 0, 0.3422], ["Br", "2n", 0.2064, 0.5, 0.3274], ["Br", "4o", 0.2438, 0.2704, 0.8657]], "relaxed_in": "r²SCAN+rVV10", "starting_structure": "a calculated one from the Alexandria database"}, "values": {"refractive_index_at_long_wavelengths": 2.13, "electronic_permittivity": 4.55, "refractive_index_at_589_nm": 2.38, "refractive_index_at_589_nm_by_polarisation": {"along b": 2.11, "at 28° from a": 2.3, "at 30° from c": 2.7}, "birefringence_at_long_wavelengths": 0.118, "birefringence_at_589_nm": 0.594, "abbe_number": null, "onset_of_direct_absorption_at_1_per_μm_eV": 1.76, "onset_above_band_gap_eV": 0.23, "onset_of_direct_absorption_at_10_per_μm_eV": 2.08, "direct_absorption_at_589_nm_per_μm": 11, "efficiency_of_an_ideal_solar_cell_0.5_μm_thick_by_direct_absorption_percent": 23.9}, "ground_state": {"method": "r²SCAN+rVV10", "program": "dft", "energy_above_hull_meV_per_atom": 111, "magnetic_order": "none"}, "notes_on_the_results": {"notes": ["Every transition is moved up by 0.89 eV, which makes the least direct gap 1.54 eV, as in HSE06. That is also its band gap, to within 0.02 eV.", "The transition across r²SCAN+rVV10's least direct gap, at the zone-boundary point k = (0.5, 0, 0), is forbidden or nearly so: its Kane energy 2|p|²/m is under 0.01 eV. No transition at that point up to 3.0 eV higher has a mean Kane energy of 1 eV.", "The polarisations' onsets lie close together: their spread, from where one reaches 1 per μm to where all do, is 0.08 eV.", "Up to 9 eV, the mean ε₂, smoothed by 0.1 eV, has peaks of 3.3 at 2.4 eV, 3.1 at 4.2 eV, 6.1 at 6.5 eV and 4.3 at 7.6 eV.", "Light of 589 nm lies above the direct gap, so the index there is the real part of a complex one, which we haven't tested and which can change fast with the wavelength. The mean index doesn't rise from 656 nm to 486, where it is 2.59 and 1.80, so it has no Abbe number.", "Sunlight (AM1.5G) offers 27.9 mA/cm² above the band gap of 1.53 eV, of which a film 500 nm thick on a mirror, with no reflection at its front, absorbs 21.2. With only the radiative loss of a perfect absorber with that gap, a film's efficiency would be 23.9%. That is as uncertain as the absorption near the edge.", "The shift exceeds the gap that it corrects, so the strength of the absorption near the edge is uncertain. Local fields would lower the index and the absorption most for light polarised perpendicular to its layers. In our tests on four layered semiconductors, that index less the one within the layers was 0.2 to 0.6 too high, so a large birefringence may be half the real one, and a small one many times too small or of the wrong sign. If p, d or f levels of Pa form a band edge, spin–orbit coupling mixes them, which can brighten a weak or forbidden transition, though not one that parity forbids. r²SCAN+rVV10 misplaces the f levels of Pa, so the transitions from or to them are unreliable.", "Spin–orbit coupling, which is left out, narrows the least direct gap by 0.19 eV, and may move the onsets by as much."]}, "run_times": {"this_property": ["HSE06 single point with band energies (12 atoms, 40 k-points, bands at 5 k-points): 2.4 min on 32 vCPUs (Intel Xeon).", "r²SCAN+rVV10 single point with independent-particle optics (12 atoms, 90 k-points, 134 bands, k·p interpolation between the k-points): 56 s on 16 vCPUs (Intel Xeon).", "r²SCAN+rVV10 single point with independent-particle optics (12 atoms, 90 k-points, 1 k-point for the optics, 33 empty bands): 21 s on 16 vCPUs (Intel Xeon).", "Together these used 97 vCPU-minutes."]}}